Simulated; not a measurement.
{"formula": "BiTe", "space_group": "P-3m1", "property": "surface energy and work function", "of": {"face": "(0 0 0 1)", "termination": "Te, with Bi at 1.70 Å, Te at 3.73 Å, Bi at 5.74 Å, Te at 7.45 Å and Bi at 10.08 Å beneath it as cut"}, "method": {"name": "r²SCAN+rVV10 on a slab", "program": "dft", "known_error": "In our r²SCAN tests, work functions were 0.2 eV too low on average and up to 0.7 (37 faces of 16 crystals), and five elements' mean surface energies within 21% of measurement; compounds' are untested."}, "notes": ["The surface stress is rough: in our test on one face of a metal, it went from 0.8 to 1.9 N/m with the mesh and the thickness.", "Layers, chains or molecules can stay where the learned potential left them, with forces under the limit, so the outer atoms' moves are unsure.", "The cut breaks no bond between nearest neighbours.", "The slab is bare and stoichiometric. A learned potential (PET-OMat) chose its cut and starting positions, from which r²SCAN+rVV10 relaxed it. A reconstruction may have been missed, and no other thickness was tried.", "The values leave out spin–orbit coupling."], "caution": "The crystal's structure or ground state is in some doubt; see the notes after the results.", "values": {"surface_energy_J_per_m2": 0.15, "cleavage_energy_meV_per_A2": 19.1, "work_function_eV": 4.63, "tensile_surface_stress_averaged_over_directions_N_per_m": 0.2, "outer_atoms_move_out_from_slab_middle_A": {"Te": 0.0}}, "structure": {"cell": {"a": 4.422, "c": 24.748}, "sites": [["Bi", "2c", 0, 0, 0.1278], ["Bi", "2d", "1/3", "2/3", 0.2911], ["Bi", "2d", "1/3", "2/3", 0.5335], ["Te", "2c", 0, 0, 0.3604], ["Te", "2d", "1/3", "2/3", 0.0593], ["Te", "2d", "1/3", "2/3", 0.7902]], "relaxed_in": "r²SCAN+rVV10", "starting_structure": "a measured one from the Crystallography Open Database", "slab": {"atoms": 12, "thickness_A": 24.7, "surface_cell": {"a": 4.42, "b": 4.42, "gamma": 120.0}}}, "ground_state": {"method": "r²SCAN+rVV10", "program": "dft", "energy_above_hull_meV_per_atom": 3, "magnetic_order": "none"}, "notes_on_the_results": {"notes": ["The remaining notes are on the crystal's structure and ground state.", "The ground state's bands, in r²SCAN+rVV10, touch or overlap only slightly, and that functional can close a real gap.", "Spin–orbit coupling takes the ground state's density of states at the Fermi level from 0.02 to 0.07 per eV per atom."]}, "run_times": {"this_property": ["The learned potential PET-OMat, first guess at the structure, which DFT may not use (12 atoms): 8 s on 4 vCPUs (AMD EPYC).", "The learned potential PET-OMat, screening and relaxations of candidate slabs (at most 128 atoms, 14 faces): 2.5 min on 16 vCPUs (Intel Xeon).", "r²SCAN+rVV10 relaxation in a fixed cell (12 atoms, 81 k-points, cell with vacuum, 5 steps): 48 s on 16 vCPUs (AMD EPYC).", "r²SCAN+rVV10 single point, 2 runs (12 atoms): 9 s (169 k-points, cell with vacuum) and 12 s (507 k-points) on 16 vCPUs (AMD EPYC).", "Together these used 59 vCPU-minutes."]}}